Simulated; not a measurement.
{"formula": "Y3Co7Si2", "space_group": "R-3m", "property": "relaxed structure and formation energy", "method": {"name": "r²SCAN", "program": "dft", "known_error": "On magnetic metals in our tests, it missed measured formation enthalpies by 0.08 eV per atom and volumes by 2% on average. Its competing phases and elements may have used any of our builds. Put on one zero, their energies agreed within 0.13 meV per atom in nine of ten, but about one magnetic run in fifty ended in another state."}, "notes": ["A learned potential took the relaxation's first steps, and DFT finished it. No distortion of lower symmetry was looked for, except any that an order of spins or orbitals brings, so the crystal may be unstable against one.", "The hull is built from a list of measured and predicted phases of these elements, in the same method. Most of those were relaxed by a learned potential and then loosely by DFT, which in a few left the potential's cell as it was.", "In our tests the cohesive energies of 22 transition metals missed by 0.4 eV per atom on average, and a compound carries its elements' errors in proportion.", "The states at the Fermi level are averaged over about 0.1 eV.", "A label such as Y1 counts that element's sites, in the structure's order.", "The formation energy is relative to hcp Y (ferromagnetic in r²SCAN, unlike the real metal; the moments lower that metal by about 40 meV per Y atom), ferromagnetic fcc Co (lower in r²SCAN than its usual form) and diamond Si.", "Our list of phases has no other structure of this formula, so none was compared.", "r²SCAN puts the magnetic metals Cr, Fe and Co too low in energy beside many of their compounds, so one that has been made can seem unstable, most of all where that element is among its competing phases. In our tests, the formation energies of CoSb, Co₂P, Zr₂Co, HfCo₂, FeGe, FeSi and Cr₃Si lay about 0.1 to 0.2 eV per atom above measured ones, but those of Pt's alloys with Cr or Fe (CrPt₃, FePt, FePt₃ and Fe₃Pt) lay about as far below.", "r²SCAN can give a metal moments that are too large, or that the real one lacks, and can choose the wrong order."], "values": {"formation_energy_eV_per_atom": -0.314, "energy_above_hull_meV_per_atom": 88, "cohesive_energy_eV_per_atom": 4.88, "band_gap_eV": 0.0, "states_at_fermi_level_per_eV_per_atom": 0.61, "unenhanced_sommerfeld_coefficient_mJ_per_K2_per_mol_of_atoms": 1.44, "density_g_per_cm3": 6.99, "volume_Å3_per_atom": 14.56, "magnetic_order": "antiferromagnetic", "kind_of_order_is_decided_in_this_method": true, "net_moment_μB_per_formula_unit": 0.0, "dimensions_of_bonding": 3, "is_polar": false, "nearest_neighbours_Å": {"Co–Si": 2.31, "Co–Co": 2.48, "Y–Co": 2.94, "Y–Si": 2.97}, "neighbours": {"Y1": "6 Si at 2.97 Å, 12 Co at 3.14 Å and 2 Y at 3.24 Å", "Y2": "12 Co (6 at 2.94, 3 at 3.00 and 3 at 3.02 Å) and 4 Y (3 at 3.19 and 1 at 3.24 Å)", "Co1": "6 Co at 2.48 Å and 6 Y at 3.02 Å [icosahedron]", "Co2": "2 Si at 2.31 and 2.37 Å, 5 Co (1 at 2.48, 2 at 2.52 and 2 at 2.61 Å) and 5 Y (2 at 2.94, 1 at 3.00 and 2 at 3.14 Å)", "Si": "6 Co (3 at 2.31 and 3 at 2.37 Å), 3 Y at 2.97 Å and 3 Si at 2.97 Å"}, "lowest_mixture_of_other_formulas": [{"formula": "Y3Co8", "space_group": "Im-3m", "share_of_atoms": 0.573, "formation_energy_eV_per_atom": -0.14, "structure_is_by_analogy": true}, {"formula": "YCo2Si2", "space_group": "I4/mmm", "share_of_atoms": 0.365, "formation_energy_eV_per_atom": -0.76, "structure_is_from": "the Materials Project"}, {"formula": "YCoSi", "space_group": "P4/nmm", "share_of_atoms": 0.062, "formation_energy_eV_per_atom": -0.702, "structure_is_by_analogy": true}], "energy_above_that_mixture_meV_per_atom": 88}, "structure": {"cell": {"a": 5.136, "c": 22.945}, "sites": [["Y", "3a", 0, 0, 0], ["Y", "6c", 0, 0, 0.1411], ["Co", "3b", 0, 0, 0.5], ["Co", "18h", 0.1637, 0.8363, 0.4124], ["Si", "6c", 0, 0, 0.3306]], "relaxed_in": "r²SCAN", "before_relaxation": {"source": "a calculated one from the Alexandria database", "space_group": "R-3m", "cell": {"a": 5.165, "c": 22.548}, "sites": [["Y", "3a", 0, 0, 0], ["Y", "6c", 0, 0, 0.1416], ["Co", "3b", 0, 0, 0.5], ["Co", "18h", 0.1646, 0.8354, 0.4119], ["Si", "6c", 0, 0, 0.3327]]}}, "notes_on_the_results": {"notes": ["The relaxed crystal is itself among the listed phases, one from Alexandria."]}, "run_times": {"relaxation_and_ground_state": ["The learned potential PET-OMat, first guess at the structure, which DFT may not use (12 atoms): 8 s on 4 vCPUs (AMD EPYC).", "r²SCAN single point, 5 runs (12 atoms): from 12 s (49 k-points, spin-polarised) to 58 s (256 k-points, spin-polarised, light settings) on 4 vCPUs (AMD EPYC), summing to 2.7 min.", "r²SCAN single point, 21 runs (spin-polarised): from 14 s (12 atoms, 500 k-points) to 3.3 min (24 atoms, 128 k-points, light settings) on 16 vCPUs (AMD EPYC), summing to 14 min.", "r²SCAN relaxation, 4 runs (spin-polarised): from 19 s (12 atoms, 256 k-points, 6 steps) to 59 s (24 atoms, 120 k-points, 8 steps) on 16 vCPUs (AMD EPYC), summing to 2.6 min.", "r²SCAN single point with band energies (24 atoms, 392 k-points, bands at 94 k-points, spin-polarised): 76 s on 16 vCPUs (AMD EPYC).", "Together these used 4.9 vCPU-hours."]}}